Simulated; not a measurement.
{"formula": "Y2RuGe2", "space_group": "P4/mbm", "property": "relaxed structure and formation energy", "method": {"name": "r²SCAN", "program": "dft", "known_error": "On alloys and other crystals with few anions or none in our tests, it missed measured formation enthalpies by 0.05 eV per atom and volumes by 1.5% on average. Its competing phases and elements may have used any of our builds. Put on one zero, their energies agreed within 0.13 meV per atom in nine of ten, but about one magnetic run in fifty ended in another state."}, "notes": ["A learned potential took the relaxation's first steps, and DFT finished it. No distortion of lower symmetry was looked for, except any that an order of spins or orbitals brings, so the crystal may be unstable against one.", "The hull is built from a list of measured and predicted phases of these elements, in the same method. Most of those were relaxed by a learned potential and then loosely by DFT, which in a few left the potential's cell as it was.", "In our tests the cohesive energies of 22 transition metals missed by 0.4 eV per atom on average, and a compound carries its elements' errors in proportion.", "The states at the Fermi level are averaged over about 0.1 eV.", "The formation energy is relative to hcp Y (ferromagnetic in r²SCAN, unlike the real metal; the moments lower that metal by about 40 meV per Y atom), hcp Ru and diamond Ge."], "structure": {"cell": {"a": 6.812, "c": 4.288}, "sites": [["Y", "4g", 0.1753, 0.6753, 0], ["Ru", "2b", 0, 0, 0.5], ["Ge", "4h", 0.3668, 0.8668, 0.5]], "relaxed_in": "r²SCAN", "before_relaxation": {"source": "a calculated one from the Open Quantum Materials Database", "space_group": "P4/mbm", "cell": {"a": 6.816, "c": 4.322}, "sites": [["Y", "4g", 0.1754, 0.6754, 0], ["Ru", "2b", 0, 0, 0.5], ["Ge", "4h", 0.3661, 0.8661, 0.5]]}}, "values": {"formation_energy_eV_per_atom": -0.819, "energy_above_hull_meV_per_atom": 60, "cohesive_energy_eV_per_atom": 5.28, "band_gap_eV": 0.0, "states_at_fermi_level_per_eV_per_atom": 0.38, "unenhanced_sommerfeld_coefficient_mJ_per_K2_per_mol_of_atoms": 0.9, "density_g_per_cm3": 7.08, "volume_Å3_per_atom": 19.9, "magnetic_order": "none", "dimensions_of_bonding": 3, "is_polar": false, "nearest_neighbours_Å": {"Ge–Ge": 2.57, "Ru–Ge": 2.66, "Y–Ge": 2.83}, "neighbours": {"Y": "6 Ge (2 at 2.83 and 4 at 3.02 Å), 4 Ru at 3.30 Å and 5 Y (1 at 3.38 and 4 at 3.55 Å)", "Ru": "4 Ge at 2.66 Å and 8 Y at 3.30 Å", "Ge": "1 Ge at 2.57 Å, 2 Ru at 2.66 Å and 6 Y (2 at 2.83 and 4 at 3.02 Å)"}, "lowest_mixture_of_other_formulas": [{"formula": "Y3RuGe3", "space_group": "C2/m", "share_of_atoms": 0.7, "formation_energy_eV_per_atom": -0.909, "structure_is_from": "Alexandria"}, {"formula": "YRuGe", "space_group": "I4/mmm", "share_of_atoms": 0.3, "formation_energy_eV_per_atom": -0.809, "structure_is_from": "OQMD"}], "energy_above_that_mixture_meV_per_atom": 60}, "notes_on_the_results": {"notes": ["Another structure of this formula, one from the Materials Project in space group C2/m, lies 58 meV per atom below the crystal. That structure has a formation energy of −0.878 eV per atom and 20.6 Å³ per atom, and is listed with 10 atoms in its primitive cell. On its own mesh of k-points, that structure's gap is zero in r²SCAN.", "No lower state came from starting with parallel or opposed spins."]}, "run_times": {"relaxation_and_ground_state": ["The learned potential PET-MAD, first guess at the structure, which DFT may not use (10 atoms): 9 s on 4 vCPUs (AMD EPYC).", "r²SCAN single point, 9 runs (10 atoms): from 7 s (192 k-points, light settings) to 22 s (160 k-points, spin-polarised, light settings) on 4 vCPUs (Intel Xeon), summing to 2.1 min.", "r²SCAN single point, 4 runs (20 atoms, spin-polarised, light settings): from 12 s (100 k-points) to 24 s (80 k-points) on 16 vCPUs, summing to 65 s.", "r²SCAN relaxation (10 atoms, 192 k-points, 5 steps): 19 s on 4 vCPUs (Intel Xeon).", "r²SCAN single point with band energies (10 atoms, 216 k-points, bands at 128 k-points): 34 s on 16 vCPUs (Intel Xeon).", "Together these used 37 vCPU-minutes."]}}